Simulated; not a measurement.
{"formula": "Ni3Ge", "space_group": "Pm-3m", "property": "a calculation that gave no result", "of": {"calculation": "the vibrations' shifts with pressure"}, "method": {"name": "the vibrations' shifts with pressure, for the crystal as relaxed in r²SCAN", "program": "dft"}, "caution": "The crystal's structure or ground state is in some doubt; see the notes after the results.", "structure": {"cell": {"a": 3.533}, "sites": [["Ni", "3c", 0, 0.5, 0.5], ["Ge", "1a", 0, 0, 0]], "relaxed_in": "r²SCAN", "starting_structure": "a calculated one from the Materials Project"}, "ground_state": {"method": "r²SCAN", "program": "dft", "energy_above_hull_meV_per_atom": 0, "magnetic_order": "none"}, "notes_on_the_results": {"notes": ["It stopped with an error.", "The remaining notes are on the crystal's structure and ground state.", "Learned potentials relaxed some other structures of this formula and put them higher, and DFT didn't calculate them, so one may still be lower."]}, "run_times": {"this_calculation": ["r²SCAN relaxation in a fixed cell, 3 runs (4 atoms, 4,394 k-points, spin-polarised, 1 step): 11 s each on 16 vCPUs (AMD EPYC), summing to 33 s.", "The DFT code, check of an input that wasn't run, unfinished, 2 runs: 1 s each on 16 vCPUs (Intel Xeon).", "r²SCAN finite-difference Γ-point phonons with their ground state (4 atoms, 4,394 k-points, spin-polarised): 89 s on 16 vCPUs (Intel Xeon).", "Together these used 33 vCPU-minutes."]}}